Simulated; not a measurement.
{"title": "Mn dissolved in PtAl₂", "series": ["Guests in PtAl₂, on the Al site", "Guests in PtAl₂, on the Pt site", "Mn in intermetallic compounds, on a host atom's site"], "method": "Plane-wave PAW DFT in our DFT code, in a neutral periodic cell of the ideal crystal, of fixed size, at 0 K, with no zero-point energy or spin–orbit coupling. The learned potential PET-OMat-S 1.0 proposed starting structures, and gives none of the values. r²SCAN relaxed them with quicker settings: a 2×2×2 k-mesh, a smearing of 0.2 eV, coarser grids, larger cores for a host's late metals, and plane waves that fade out around 390 eV. r²SCAN's energies are single points at those structures, on a 6×6×6 mesh (interpolated from a coarser one) with that cutoff at 570 eV and a search for lower electronic and magnetic states, and are extrapolated from a smearing of 0.1 eV to none. PBEsol, RPBE and optB86b-vdW gave single points on the coarse mesh, with spin only where r²SCAN has moments and with those structures stretched to each one's own lattice, and take r²SCAN's correction for the mesh.", "definitions": "A solution energy is that of putting one guest atom in the crystal, and is positive where that costs energy. The guest comes from face-centred cubic Mn (not the measured α phase), begun antiferromagnetic, whose atoms' moments, in μB, are 3.7 in r²SCAN, 0.8 in PBEsol, 2.1 in RPBE and 1.3 in optB86b-vdW. A removed host atom goes to a reservoir at either of two limits. Each is where the host meets that pure element (face-centred cubic Pt; face-centred cubic Al) or, if that comes first, where the other element's vacancies cost nothing. Each method has its own limits, which are named as in r²SCAN. These are outer bounds, which ignore antisites, the host's other compounds and any that the guest would form. A relaxation volume is by how much the defect would swell a free crystal, from the cell's pressure. The strain energy is roughly what that swelling would take off the solution energy, and hasn't been taken off. A route's highest saddle includes the making of any vacancy, and so is its activation energy in equilibrium, along its easiest direction. Routes and sites that aren't listed aren't compared, and may be lower.", "known_errors": "These solution energies haven't been checked against measurements. In compounds, activation energies were on average 51% off the measured ones, and 9 of 10 were too high. That misses our mark for the values. In tests, a final mesh 1.6 times as dense moved 9 solution energies by 0.03 eV on average (0.9% of their size, and 0.06 eV at most). Cells of twice the size moved 15 solution energies by 0.05 eV on average (1.4% of their size, and 0.19 eV at most). VASP in our DFT code's place moved 9 solution energies by 0.01 eV on average (0.3% of their size, and 0.03 eV at most).", "host": {"name": "PtAl₂", "structure": "fluorite", "space_group": "Fm-3m (225)", "r²SCAN lattice constants, Å": [5.906, 5.906, 5.906], "r²SCAN bulk modulus, GPa": 141, "supercell": "96 sites, at least 11.81 Å from their images", "formation energy, eV per atom": {"r²SCAN": -0.97, "PBEsol": -0.87, "RPBE": -0.88, "optB86b-vdW": -0.88}, "r²SCAN mean Bader charges, e": {"Pt": -4.03, "Al": 2.02}, "r²SCAN chemical potentials, in eV from the pure elements'": {"Pt-rich": {"Pt": 0.0, "Al": -1.45}, "Al-rich": {"Pt": -2.9, "Al": 0.0}}}, "sites": {"on the Pt site": {"solution energy, eV": {"against pure Pt": {"r²SCAN": 3.43, "PBEsol": 3.37, "RPBE": 3.12, "optB86b-vdW": 3.23}, "Pt-rich": {"r²SCAN": 3.43, "PBEsol": 3.37, "RPBE": 3.12, "optB86b-vdW": 3.23}, "Al-rich": {"r²SCAN": 0.53, "PBEsol": 0.78, "RPBE": 0.48, "optB86b-vdW": 0.58}}, "agreement": "r²SCAN, PBEsol, RPBE and optB86b-vdW put its value against pure Pt from 3.12 to 3.43 eV, a spread of 9% of r²SCAN's value.", "in r²SCAN": {"guest's nearest atoms' distances, Å": {"Al": [2.56, 2.56, 2.56, 2.56, 2.56, 2.57, 2.57, 2.57]}, "guest's Bader charge, e": -2.27, "guest's Bader volume, Å³": 27.6, "guest's moment, μB": 3.11, "relaxation volume, Å³": 1.2, "those distances in the perfect crystal, Å": {"Al": [2.56, 2.56, 2.56, 2.56, 2.56, 2.56, 2.56, 2.56]}, "guest's distance from the site, Å": 0.0, "largest move of a host atom, Å": 0.01, "strain energy of the fixed cell, eV": 0.0, "atoms around the guest (x y z from it, Å)": "Al -1.48 1.48 1.48; Al 1.48 1.48 -1.48; Al -1.48 -1.48 1.48; Al 1.48 -1.48 1.48; Al -1.48 1.48 -1.48; Al 1.48 -1.48 -1.48; Al -1.48 -1.48 -1.48; Al 1.48 1.48 1.48"}}, "on the Al site": {"solution energy, eV": {"against pure Al": {"r²SCAN": 0.87, "PBEsol": 1.61, "RPBE": 1.14, "optB86b-vdW": 1.46}, "Pt-rich": {"r²SCAN": -0.58, "PBEsol": 0.31, "RPBE": -0.18, "optB86b-vdW": 0.13}, "Al-rich": {"r²SCAN": 0.87, "PBEsol": 1.61, "RPBE": 1.14, "optB86b-vdW": 1.46}}, "agreement": "r²SCAN, PBEsol, RPBE and optB86b-vdW put its value against pure Al from 0.87 to 1.61 eV, a spread of 85% of r²SCAN's value.", "in r²SCAN": {"guest's nearest atoms' distances, Å": {"Pt": [2.59, 2.59, 2.59, 2.59], "Al": [2.96, 2.96, 2.96, 2.96, 2.96, 2.96]}, "guest's Bader charge, e": 0.86, "guest's Bader volume, Å³": 12.9, "guest's moment, μB": 4.0, "relaxation volume, Å³": 1.4, "those distances in the perfect crystal, Å": {"Pt": [2.56, 2.56, 2.56, 2.56], "Al": [2.95, 2.95, 2.95, 2.95, 2.95, 2.95]}, "guest's distance from the site, Å": 0.0, "largest move of a host atom, Å": 0.04, "strain energy of the fixed cell, eV": 0.0, "atoms around the guest (x y z from it, Å)": "Pt 1.50 -1.50 -1.49; Pt 1.50 1.50 1.50; Pt -1.50 1.50 -1.49; Pt -1.50 -1.50 1.50; Al 0.00 0.00 -2.96; Al 0.00 -2.96 0.00; Al -2.96 0.00 0.00; Al 2.96 0.00 0.00; Al 0.00 2.96 0.00; Al 0.00 0.00 2.96"}}}, "compared": {"Pt-rich": {"lowest of these sites": {"r²SCAN": "Al site", "PBEsol": "Al site", "RPBE": "Al site", "optB86b-vdW": "Al site"}, "each route's highest saddle over the guest on its lowest site, eV": {"by Al vacancies": {"r²SCAN": 2.05, "PBEsol": 2.13, "RPBE": 1.69, "optB86b-vdW": 1.91}}}, "Al-rich": {"lowest of these sites": {"r²SCAN": "Pt site", "PBEsol": "Pt site", "RPBE": "Pt site", "optB86b-vdW": "Pt site"}, "each route's highest saddle over the guest on its lowest site, eV": {"by Al vacancies": {"r²SCAN": 3.83, "PBEsol": 4.26, "RPBE": 3.66, "optB86b-vdW": 4.12}}}}, "run_times": ["r²SCAN relaxation of the perfect supercell, in our DFT code (96 atoms): 54 s on 16 vCPUs (Intel Xeon).", "r²SCAN single points at the full cutoff, on the fine mesh with a search for lower electronic states, and on the coarse mesh, in our DFT code, 3 runs (96 atoms): 27 to 28 s each on one H100.", "single points in PBEsol, RPBE, optB86b-vdW, in our DFT code, 3 runs (96 atoms): 12 to 22 s each on one H100.", "relaxations of a reference crystal or molecule in each functional, in our DFT code, 8 runs (1 to 3 atoms): 6 to 145 s each on 8 vCPUs (AMD EPYC, Intel Xeon).", "a search for single sites' forms with the learned potential PET-OMat-S 1.0, which only proposes structures, 2 runs (96 atoms): 47 to 48 s each on 4 vCPUs (AMD EPYC).", "r²SCAN relaxations of one site, in our DFT code, 2 runs (96 atoms): 133 to 189 s each on 8 vCPUs (AMD EPYC 9755, Intel Xeon 6975P-C)."]}